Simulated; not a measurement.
{"step": "SiHCl* → SiCl* + H*", "face": "C49-TiSi₂(021)", "about": "Part of a network of reactions for the thermal atomic layer deposition of TiSi2 on itself. The slab was cut from the crystal at rev-vdW-DF2's lattice (a = 3.537, b = 13.585, c = 3.572 Å), and is 8.6 Å thick, with its lowest 56% of atoms held and Si outermost. In rev-vdW-DF2 it had the lowest surface energy, by only 0.1%, of 34 endings of 9 low-index faces that aren't polar, each in its smallest cell, at chemical potentials midway between those of the film's equilibria with its two neighbouring solids. In rev-vdW-DF2's tests of this slab with Cl, CO and an adatom, a finer k-mesh than the energies' moved an energy of adsorption by up to 0.010 eV (0.7%), a wider cell (where the site was the same) by 0.01 eV (0.8%), and more held layers by 0.04 eV (3.3%), where the percentages are of those energies' mean size. By rev-vdW-DF2's static energies this ending would take up more Si even at the film's Si-poor limit, so a lone fragment here binds to a face that would probably be partly covered. The solid TiSi2 of a cycle's reactions is the usual form, against which this one's static energy is -0.015 eV an atom in rev-vdW-DF2. The film is taken to be this form of the crystal, though it may grow in another, or be amorphous.", "method": "Plane-wave PAW DFT in our DFT code. rev-vdW-DF2 made the structures and vibrations, from starts that learned potentials proposed, and r²SCAN+rVV10, optB88-vdW and RPBE are single points on those structures. optB88-vdW is close kin to rev-vdW-DF2, so their agreement shows little, and RPBE has no dispersion, so it binds large fragments too weakly. A star marks what is adsorbed. Each fragment is alone in its cell on a clean face, where a film that grows is crowded and rough. Energies are electronic, with no zero-point energy unless they say so. The slab is Ti30Si60, with its lowest 50 atoms held, in a cell of 1.36 nm² by 25 Å, with a dipole correction. Its k-mesh is 2×2 shifted for structures and 3×3 for energies, which are extrapolated from a Gaussian smearing of 0.2 eV. Each energy had a search for lower electronic states. rev-vdW-DF2's also tested for a magnet, and the other methods have spin only where it found one. Wavenumbers are with the slab held still, so by the reduced mass the stretch of a bond to one of its atoms is too low, by up to about half where that atom is much the lighter. Reactants and products are each at their lowest found, and apart, from runs that aren't among those timed here. Atoms count as bonded within 1.22 times the sum of their covalent radii plus 0.1 Å, and hollows of different stacking aren't told apart.", "search": "The learned potential PET-MAD began 18 scans and 40 guesses with the bonds half made, and refined the lowest, which it also tried at 24 other places. Another learned potential climbed from 32 copies of the lowest tops. DFT tried 4 of the lowest paths, and a lower one may exist. Moves between sites and conformers are taken to be faster than the step. One calculator jumped between all these structures, which is the likely cause of any warning on its trajectory's energy.", "known_errors": ["Against 15 barriers of small molecules on Ru, Rh, Ir and NiAl, derived from measurements (three are those of functionals that match molecular beams, one of them RPBE), the mean absolute error was 0.41 eV (46% of the mean size) in rev-vdW-DF2, 0.50 (55%) in r²SCAN+rVV10, 0.35 (39%) in optB88-vdW and 0.16 (18%) in RPBE. On average rev-vdW-DF2 put the 7 from the gas 0.56 eV (77%) too low, the 5 splittings on the surface 0.29 eV (31%) too low and the 3 recombinations 0.28 eV (22%) too high. In rev-vdW-DF2, 29 differences between them of over 0.2 eV (0.87 on average) were 58% off, and 86% had the right sign. So rev-vdW-DF2 missed our pass mark (0.2 eV and 25%, with differences under 50% off and 85% right in sign). RPBE met it. Trends between faces are barely tested. No measured case had a halogen, a precursor or a large ligand, or was on Mo or a silicide.", "A random 162 steps were searched again on PET-MAD alone, about three times as hard and from another seed. In rev-vdW-DF2 its top was over 0.1 eV lower (about 14% of a typical barrier) in 24, and that much higher in 11. Only 10 of the lower ones were converged saddles that lead to the products, and those were at most 0.5 eV lower.", "As a test of the program alone, VASP made r²SCAN+rVV10 single points on the same structures for 1099 steps of smaller fragments without spin. Its barriers differed from our DFT code's by a mean 0.004 eV (0.6% of their mean size), and by at most 0.03."], "outcome": "The top is a saddle that was converged on DFT's forces, with a negative curvature along its mode. DFT relaxations from its two sides gave the structures before and after it. Those could stop at 0.05 eV/Å, so either may be a shelf and no true minimum.", "top_above_the_reactants_eV": {"rev-vdW-DF2": 0.24, "r²SCAN+rVV10": 0.36, "optB88-vdW": 0.36, "RPBE": 0.31, "range": "0.12 eV, 38% of their mean size (0.12 eV without RPBE)"}, "reaction_energy_eV": {"rev-vdW-DF2": -0.48, "r²SCAN+rVV10": -0.5, "optB88-vdW": -0.36, "RPBE": -0.42, "range": "0.14 eV, 32% of their mean size (0.14 eV without RPBE)", "signs": "agree"}, "rates": {"about": "By transition-state theory, at kT/h over the highest in free energy of the top and the two sides, with no tunnelling, diffusion or count of equivalent paths. Where two fragments meet, a constant is per site, and is to be multiplied by both coverages. The adsorbate's atoms vibrate harmonically on a rigid slab, with imaginary modes and those under 50 cm⁻¹ raised to that, which understates the entropy of what is loosely bound.", "°C": [200, 300, 400], "forward": {"rev-vdW-DF2_zero_point_change_to_the_top_eV": -0.08, "rev-vdW-DF2_prefactor_over_the_top_at_300_°C_per_s": "7.1e+12", "log10_rate_constant_per_s": {"rev-vdW-DF2": [11.1, 11.5, 11.7], "r²SCAN+rVV10": [9.9, 10.4, 10.9], "optB88-vdW": [9.8, 10.4, 10.8], "RPBE": [10.4, 10.9, 11.2], "range": [1.3, 1.1, 0.9], "range_without_RPBE": [1.3, 1.1, 0.9]}}, "backward": {"rev-vdW-DF2_zero_point_change_to_the_top_eV": -0.05, "rev-vdW-DF2_prefactor_over_the_top_at_300_°C_per_s": "7.8e+12", "log10_rate_constant_per_s": {"rev-vdW-DF2": [5.7, 7.0, 7.9], "r²SCAN+rVV10": [4.3, 5.8, 6.9], "optB88-vdW": [5.6, 6.9, 7.8], "RPBE": [5.5, 6.9, 7.8], "range": [1.4, 1.2, 1.0], "range_without_RPBE": [1.4, 1.2, 1.0]}}}, "in_rev-vdW-DF2": {"apart": {"SiHCl*": "Si to 2 Si", "H*": "H to 1 Si", "SiCl*": "Si to 4 Si and 2 Ti"}, "along_the_path": {"before": {"eV_against_the_top_on_the_structures_mesh": -0.16, "parting_Si1–H2_Å": 1.67, "bonded": "Si to 3 Si and 2 Ti; H to 1 Ti"}, "top": {"eV_against_the_top_on_the_structures_mesh": 0.0, "parting_Si1–H2_Å": 2.17, "bonded": "Si to 4 Si and 2 Ti; H to 1 Ti"}, "after": {"eV_against_the_top_on_the_structures_mesh": -0.39, "parting_Si1–H2_Å": 3.74, "bonded": "Si to 4 Si and 2 Ti; H to 1 Si"}}, "at_the_top": {"bonds_to_the_slab_Å": {"Si1–Si(s)": [2.48, 2.65, 2.83, 2.84], "Si1–Ti(s)": [2.54, 2.76], "H2–Ti(s)": [1.8]}, "own_bonds_Å": {"Si1–Cl3": 2.08}, "bader_charge_e": -0.54, "bader_charges_e": {"Si1": 0.57, "H2": -0.38, "Cl3": -0.73}, "work_function_eV": {"clean": 4.95, "with_it": 5.01}, "d_band_centre_of_the_bonded_atoms_when_clean_eV": 1.01, "largest_move_of_a_slab_atom_Å": 0.18, "wavenumbers_cm-1": "655i 68 72 159 171 227 520 582 1457", "structure_Å": "Si1 0.00 0.00 0.68; H2 -0.65 2.07 0.65; Cl3 0.12 0.08 2.76; Si(s) -0.42 -0.79 -2.01; Ti(s) 2.08 -0.54 -1.05; Ti(s) -0.52 1.72 -1.11; Si(s) 0.35 -2.43 -0.33; Si(s) -2.23 -0.32 -0.35; Si(s) 1.98 1.93 0.04"}}, "run_times": ["a search for a fragment's poses with the learned potential PET-MAD (93 atoms): 180 s on 16 vCPUs (AMD EPYC).", "a search for a step's saddles with the learned potential PET-MAD (93 atoms): 700 s on 16 vCPUs (AMD EPYC).", "rev-vdW-DF2 search for a saddle and its ends in our DFT code, with the learned potential PET-MAD choosing the steps, 2 runs (93 atoms): 563 to 728 s each on 16 vCPUs (AMD EPYC, Intel Xeon).", "rev-vdW-DF2 relaxation of a slab in our DFT code (90 atoms): 52 s on 16 vCPUs (Intel Xeon).", "rev-vdW-DF2 single point on a slab in our DFT code, with a search for lower electronic states, 3 runs (90 to 93 atoms): 31 to 283 s each on 16 vCPUs (AMD EPYC, Intel Xeon).", "r²SCAN+rVV10 single point on a slab in our DFT code, with a search for lower electronic states, 2 runs (90 to 93 atoms): 106 to 119 s each on 16 vCPUs (AMD EPYC).", "optB88-vdW single point on a slab in our DFT code, with a search for lower electronic states, 2 runs (90 to 93 atoms): 33 to 42 s each on 16 vCPUs (AMD EPYC).", "RPBE single point on a slab in our DFT code, with a search for lower electronic states, 2 runs (90 to 93 atoms): 38 to 44 s each on 16 vCPUs (AMD EPYC).", "searches for saddles and their ends with a learned potential, and not DFT (93 atoms): 18 s on one shared H100.", "rev-vdW-DF2 force constants of an adsorbate by finite differences in our DFT code (93 atoms): 654 s on 16 vCPUs (Intel Xeon)."]}